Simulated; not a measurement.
{"formula": "Zr(H2PO4)(PO4)·2H2O", "space_group": "P2_1", "property": "piezoelectric response", "method": {"name": "r²SCAN+rVV10, from the Berry phases and stresses of strained cells, the Born charges and the vibrations at Γ, at 0 K, with the response to a field in r²SCAN", "program": "dft", "known_error": "In our tests of r²SCAN on three crystals like wurtzite, d₃₃ was 2 to 20% from the measured one, and a soft crystal's coefficients, or those whose electrons' and atoms' parts largely cancel, can be much further off."}, "notes": ["The H nuclei's zero-point motion is left out, and can change the response greatly where a hydrogen bond is short or a group of atoms turns easily.", "The coefficients are the independent ones of one domain, in Voigt's notation, with x along a and y in the plane of a and b. e is for a held strain, and d for a free crystal. Both change sign in the inverted crystal.", "The remaining notes are on the crystal's structure and ground state.", "The gap in r²SCAN+rVV10 is typically 20 to 30% too narrow, by our tests."], "caution": "Some of these results are doubtful; see the notes after them.", "structure": {"cell": {"a": 5.384, "b": 6.604, "c": 12.225, "beta": 101.04}, "sites": [["Zr", "2a", 0.1814, 0.0026, 0.369], ["H", "2a", -0.0576, 0.8523, 0.9711], ["H", "2a", 0.0051, 0.9206, 0.0948], ["H", "2a", 0.1675, 0.431, 0.2221], ["H", "2a", 0.111, 0.5953, 0.1274], ["H", "2a", 0.3535, 0.9218, 0.0385], ["H", "2a", 0.4847, 0.5933, 0.1855], ["P", "2a", 0.245, 0.5037, 0.4423], ["P", "2a", 0.3814, 0.4095, 0.8087], ["O", "2a", 0.0825, 0.4995, 0.5321], ["O", "2a", 0.1157, 0.4955, 0.775], ["O", "2a", 0.0649, 0.8334, 0.041], ["O", "2a", 0.1859, 0.3187, 0.3652], ["O", "2a", 0.1864, 0.6916, 0.3693], ["O", "2a", 0.2137, 0.4761, 0.1526], ["O", "2a", 0.3553, 0.175, 0.7958], ["O", "2a", 0.4678, 0.466, 0.9345], ["O", "2a", 0.4296, -0.0066, 0.257], ["O", "2a", 0.4752, 0.0027, 0.502]], "relaxed_in": "r²SCAN+rVV10", "starting_structure": "a measured one from the Crystallography Open Database"}, "values": {"largest_longitudinal_e_C_per_m2": 0.14, "largest_longitudinal_d_pC_per_N": null, "largest_shear_d_pC_per_N": null, "size_of_hydrostatic_d_pC_per_N": 1.6, "largest_longitudinal_g_mV_m_per_N": null, "largest_thickness_coupling_k2_percent": null, "largest_shear_thickness_coupling_k2_percent": null, "largest_clamped_film_e31f_C_per_m2": null, "largest_harvesting_figure_GPa": null, "e_C_per_m2": {"e14": 0.0, "e16": 0.02, "e21": 0.24, "e22": -0.05, "e23": 0.08, "e25": 0.21, "e34": -0.18, "e36": -0.06}, "d_pC_per_N": null, "elastic_constants_GPa": {"C11": 89.0, "C12": 8.3, "C13": 12.2, "C22": 149, "C23": 7.6, "C33": 30.6, "C44": 5.3, "C55": 10.2, "C66": 13.7, "C15": 3.7, "C25": 6.9, "C35": 1.2, "C46": 2.9}}, "ground_state": {"method": "r²SCAN+rVV10", "program": "dft", "energy_above_hull_meV_per_atom": 14, "magnetic_order": "none"}, "notes_on_the_results": {"notes": ["Strain coefficients, for a free crystal, as calculated but too unsure to count: d₁₄ = −0.8, d₁₆ = 1.7, d₂₁ = 1.8, d₂₂ = −1.5, d₂₃ = 1.3, d₂₅ = 21.1, d₃₄ = −36.5 and d₃₆ = 3.8 pC/N.", "The longitudinal e is largest in size along (x, y, z) = (−0.20, 0.62, 0.76), at −0.14 C/m². Of that, −0.04 comes from the electrons with the atoms held, and −0.10 from the atoms' shifts, to which the vibration at 162 cm⁻¹ (71% O and 26% H, by kinetic energy) gives −0.08.", "The coupling k² of a plate's longitudinal thickness vibration is too unsure to count as a result, since a strain or a vibration is so soft that a small error in its stiffness would change it by more than a quarter. A shear thickness vibration's k² is too unsure to count as a result, since a small error in the forces would change it by more than a quarter.", "A clamped film's transverse coefficient e₃₁,f is too unsure to count as a result, since a small error in the forces would change it by more than a quarter.", "The strain coefficients d are too unsure to count one by one, since together they would change by more than a quarter with C₁₁, C₂₂, … C₆₆ each 1 GPa stiffer and the vibrations stiffer by their likely error. Most of that change comes from the vibrations, the lowest of which is at 49 cm⁻¹. So stiffened, the largest longitudinal d would be 5.1 pC/N, a plate's largest voltage coefficient g would be 83.4 mV m/N and the largest shear coefficient would be 12.9 pC/N. The hydrostatic coefficient, which is the polarisation that an equal pressure on all sides gives, is less sensitive, and is 1.6 pC/N in size. The least principal strain coefficient for a field along the polar axis is too unsure to count as a result, since a small error in the forces would change it by more than a quarter.", "Those oversensitive figures came out as follows: the longitudinal k² 1.1%, the shear k² 9.1%, e₃₁,f 0.49 C/m², e₃₁,f²/ε 3.6 GPa, the largest longitudinal d 15.2 pC/N, a plate's largest g 219.9 mV m/N, the largest shear coefficient 36.5 pC/N and the least principal strain coefficient −9.0 pC/N.", "The remaining notes are on the crystal's structure and ground state.", "The crystal's relaxation moved far from the starting structure."]}, "run_times": {"this_property": ["r²SCAN+rVV10 finite-difference Γ-point phonons with their ground state (38 atoms, 24 k-points): 25 s on one H100 GPU.", "r²SCAN DFPT permittivity and Born charges with their ground state (38 atoms, 24 k-points, further k-points of its own for the field's response): 55 s on 4 vCPUs (AMD EPYC 9R45).", "r²SCAN+rVV10 single point with Berry-phase polarisation, 9 runs (38 atoms, 40 k-points): 7 to 23 s each on 16 vCPUs, summing to 2.1 min.", "Together these used 37 vCPU-minutes and 25 s of an H100."]}}